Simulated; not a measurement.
{"formula": "LaMgRu", "space_group": "P-62m", "property": "orbital make-up of the electronic states", "method": {"name": "r²SCAN, with Löwdin's projections of the states", "program": "our DFT code", "known_error": "In our tests on 61 crystals, our DFT code and VASP agreed within 0.05 eV on a centre and 1 point on a share nine times in ten, but another choice of orbitals often changes a share by 10 to 60% of itself, and typically moves a centre by 0.1 eV, or by 0.3 for an early metal's d and 0.7 for a metal's p."}, "notes": ["Our DFT code projects the states on free atoms' orbitals, made orthogonal by Löwdin's method, and our own script averages over energy, so counts and shares are approximate.", "A shell's centre is the mean energy of the middle 80% of its filled states, over all its element's atoms, and its marks are the means around their 10% and 90% points. Its count includes its share of the bonds, so a formally empty shell has one too.", "Energies are from the Fermi level, and states are counted down to −12 eV, or −17 for La 5d. A shell may have gaps between its marks, so its centre is a mean and needn't be a level. Weight in a distant band can pull a mark far out, and the centre too.", "Densities of states are of both spins, and are converged to about 5%, except beside narrow peaks and in dips. Those at the Fermi level are averaged over about 0.1 eV, so beside a steep edge they take in its tail.", "The rest of the states lies in shells that aren't named, such as most elements' outer s, or in no orbital, as between the atoms. Most metals' empty p shells aren't projected on, so their neighbours' counts and shares take in part of that weight.", "The d shell of La is wide enough to take in part of the neighbours' states, so its weight in the filled states and at the Fermi level can be too high.", "The f shell of La is empty in the free atom, so its count is mixed in from other states, and its weight in the filled states and at the Fermi level depends much on the projection."], "structure": {"cell": {"a": 7.298, "c": 4.293}, "sites": [["La", "3f", 0.4174, 0, 0], ["Mg", "3g", 0.7635, 0, 0.5], ["Ru", "1a", 0, 0, 0], ["Ru", "2d", "1/3", "2/3", 0.5]], "relaxed_in": "r²SCAN", "starting_structure": "a calculated one from the Alexandria database"}, "values": {"filled_shells": {"La 5d": {"electrons_per_atom": 2.4, "centre_eV": -1.91, "lower_mark_eV": -3.4, "upper_mark_eV": -0.6}, "La 4f": {"electrons_per_atom": 0.2, "centre_eV": -1.13, "lower_mark_eV": -2.2, "upper_mark_eV": -0.5}, "Ru 4d": {"electrons_per_atom": 7.8, "centre_eV": -1.35, "lower_mark_eV": -2.4, "upper_mark_eV": -0.7}}, "states_at_the_fermi_level_per_eV_per_atom": 0.68, "mean_states_per_eV_per_atom_in_ranges_from_the_fermi_level": {"−1.5 to 0 eV": 1.45, "−0.3 to 0 eV": 0.62, "0 to 0.3 eV": 0.49, "0 to 1.5 eV": 0.68}, "shares_at_the_fermi_level_percent": {"La 5d": 33, "Ru 4d": 32, "La 4f": 3, "the rest": 32}, "states_at_the_fermi_level_per_eV_per_atom_of_its_element": {"La 5d": 0.66, "La 4f": 0.068, "Ru 4d": 0.65}}, "ground_state": {"method": "r²SCAN", "program": "our DFT code", "energy_above_hull_meV_per_atom": 80, "magnetic_order": "none"}, "notes_on_the_results": {"notes": ["Within 1.5 eV of the Fermi level the density of states, per eV and atom and averaged over about 0.1 eV, is highest (2.57) at −0.90 eV. It stays above half of that from −2.18 to −0.68 eV, which reaches beyond those 1.5 eV. Within 1.5 eV of the Fermi level it is lowest (0.38) at +0.25 eV.", "The remaining notes are on the crystal's structure and ground state.", "The crystal lies 80 meV per atom above another structure of this formula, one from OQMD in space group Cmce."]}, "run_times": {"this_property": ["Our DFT code, r²SCAN single point with density of states (9 atoms, 288 k-points, 1,815-point k-mesh for the density of states): 17 s on 16 vCPUs (AMD EPYC)."]}}